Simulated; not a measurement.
{"formula": "Sr2SeS", "space_group": "R-3m", "property": "lattice thermal conductivity", "of": {"temperature_K": 600}, "method": {"name": "the phonons' Boltzmann equation with three-phonon, four-phonon and isotope scattering, and wave-like tunnelling between branches, on forces from r²SCAN+rVV10", "program": "The DFT code, phono3py 4.13 and FourPhonon 1.3, with our own scripts for the force constants", "known_error": "In our test of r²SCAN near 300 K on 44 crystals that are bonded in three dimensions, it lay typically 13% above single crystals' measured values and 50% above polycrystals', and one in ten was off by a factor of 2."}, "notes": ["Se and S are ordered here on sites with like surroundings, over which a real sample may mix them at random. The conductivity is the ordered model's. Scattering by disorder is left out, so the disordered alloy's may be several times lower, above all where it mixes unlike masses.", "The conductivity is a mean over directions, for the perfect lattice as it is at 0 K, whether or not that survives to this temperature.", "The force constants were fitted to the forces in 108 randomly displaced supercells, with Born charges found by perturbation theory with r²SCAN.", "The strongest bonds set the cubic forces' share, which says little of a loosely held atom.", "The carriers' medians are weighted by the heat that each mode carries, and that of the free path needn't be the product of the other two. These medians follow whichever modes still carry the heat, so more scattering can raise them.", "Branches are counted from the lowest at each wavevector.", "The phonons' mesh has 3,249 wavevectors, and a listed mode's share of the heat is that of all its equivalent wavevectors together. The modes nearest Γ also stand for the longer waves that the mesh misses, so their shares, and those of the lowest frequencies, depend on the mesh. The four-phonon rates are sampled at random, so the lifetime and share of a mode that is scattered mostly that way can be far off.", "Tunnelling between branches is in the conductivity, and is left out of the shares of the heat and of the medians.", "Wavevectors q are in the reciprocal axes of the conventional cell.", "The remaining notes are on the crystal's structure and ground state.", "The gap in r²SCAN+rVV10 is typically 20 to 30% too narrow, by our tests."], "values": {"conductivity_W_per_m_K": 3.9, "conductivity_by_axis_W_per_m_K": {"a": 3.8, "b": 3.8, "c": 3.9}, "isotopically_pure_conductivity_W_per_m_K": 3.9, "conductivity_in_100_nm_grains_W_per_m_K": 3.0, "conductivity_by_axis_within_one_100_nm_grain_W_per_m_K": {"a": 3.0, "b": 3.0, "c": 2.9}, "frequency_below_which_heat_is_carried_in_100_nm_grains_cm-1": {"50%": 74, "90%": 124}, "percent_of_heat_by_the_lowest_three_branches_in_100_nm_grains": 75, "lattice_thermal_diffusivity_mm2_per_s": 2.7, "isochoric_heat_capacity_MJ_per_m3_K": 1.42, "heat_carriers": {"median_free_path_nm": 17, "median_speed_km_per_s": 2.3, "median_lifetime_ps": 6.6, "percent_of_heat_capacity_that_carries_half_the_heat": 3.9}, "frequency_below_which_heat_is_carried_cm-1": {"50%": 66, "90%": 119}, "percent_of_heat_by_frequency_cm-1": {"0 to 20": 9, "20 to 40": 15, "40 to 60": 20, "60 to 80": 23, "80 to 100": 16, "100 to 120": 8, "120 to 140": 6, "over 140": 4}, "percent_of_heat_by_branch": {"1": 37, "2": 23, "3": 20, "4": 5, "5": 9, "6": 2, "7 to 12": 4}, "modes_that_carry_the_most_heat": [{"branch": 1, "at": "q = (1/19, 1/19, 0)", "equivalent_wavevectors": 6, "frequency_cm-1": 20, "speed_km_per_s": 2.4, "lifetime_ps": 180, "percent_of_heat": 2.5}, {"branch": 3, "at": "q = (0, 0, 1/3)", "equivalent_wavevectors": 2, "frequency_cm-1": 23, "speed_km_per_s": 4.5, "lifetime_ps": 82, "percent_of_heat": 2.1}, {"branch": 1, "at": "q = (0, 1/19, 1/3)", "equivalent_wavevectors": 6, "frequency_cm-1": 17, "speed_km_per_s": 2.6, "lifetime_ps": 96, "percent_of_heat": 1.9}, {"branch": 1, "at": "q = (1/19, 1/19, 2/3)", "equivalent_wavevectors": 12, "frequency_cm-1": 32, "speed_km_per_s": 2.3, "lifetime_ps": 71, "percent_of_heat": 1.6}, {"branch": 2, "at": "q = (1/19, 0, 1/3)", "equivalent_wavevectors": 6, "frequency_cm-1": 18, "speed_km_per_s": 2.7, "lifetime_ps": 61, "percent_of_heat": 1.3}, {"branch": 1, "at": "q = (1/19, 0, 1/3)", "equivalent_wavevectors": 6, "frequency_cm-1": 18, "speed_km_per_s": 2.5, "lifetime_ps": 68, "percent_of_heat": 1.2}, {"branch": 3, "at": "q = (1/19, 0, 0)", "equivalent_wavevectors": 6, "frequency_cm-1": 22, "speed_km_per_s": 4.9, "lifetime_ps": 16, "percent_of_heat": 1.1}, {"branch": 1, "at": "q = (2/19, 1/19, 1/3)", "equivalent_wavevectors": 12, "frequency_cm-1": 32, "speed_km_per_s": 2.3, "lifetime_ps": 40, "percent_of_heat": 0.9}], "heat_capacity_weighted_anharmonic_linewidth_percent_of_frequency": 2.4, "that_linewidth_without_four_phonon_scattering_percent": 1.4, "cubic_forces_at_classical_thermal_displacements_percent_of_harmonic": 25, "four_phonon_percent_of_heat_carrying_phonons_scattering": 16, "tunnelling_percent_of_conductivity": 3}, "structure": {"cell": {"a": 4.332, "c": 21.243}, "sites": [["Sr", "6c", 0, 0, 0.2473], ["Se", "3a", 0, 0, 0], ["S", "3b", 0, 0, 0.5]], "relaxed_in": "r²SCAN+rVV10", "starting_structure": "a calculated one from the Materials Project"}, "ground_state": {"method": "r²SCAN+rVV10", "program": "dft", "energy_above_hull_meV_per_atom": 6, "magnetic_order": "none"}, "notes_on_the_results": {"notes": ["The conductivity would be 26% higher without four-phonon scattering, and 2% lower in the relaxation-time approximation.", "Our own correction for the longest sound waves, which phono3py's mesh samples poorly, gives 5% of the conductivity.", "The grains' walls are taken to scatter every phonon. The conductivity in grains includes 0.13 W/(m K) of tunnelling, which was calculated again with the walls' scattering added to the modes' widths. The values by axis within one grain include tunnelling.", "Tunnelling isn't calculated again for the mean values without four-phonon scattering and with one isotope of each element, but is held at 0.13 W/(m K).", "By the fitted force constants, the lowest optical mode at Γ is 106 cm⁻¹, moving the atoms mostly perpendicular to c, with 100% of its kinetic energy on Sr; and the lowest mode of the waves that double the cell, at q = (0, 0, 3/2), is 65 cm⁻¹, moving the atoms mostly perpendicular to c, with 58% of its kinetic energy on Sr and 42% on Se. A mode can be low because its atoms are heavy, so these shares needn't show which atom is held most loosely.", "A separate calculation of its harmonic spectrum, by frozen waves, found no imaginary mode at its own wavevectors."]}, "run_times": {"this_property": ["Drawing of randomly displaced supercells: 1 s on 4 vCPUs (AMD EPYC).", "r²SCAN+rVV10 single point, 94 runs: from 6 s (16 atoms, 2×2×2 k-mesh) to 70 s (32 atoms, 18 k-points) on 4 vCPUs, summing to 31 min.", "r²SCAN+rVV10 single point, 18 runs: from 6 s (32 atoms, 2×2×2 k-mesh) to 13 s (28 atoms, 12 k-points) on 16 vCPUs (AMD EPYC), summing to 2.9 min.", "r²SCAN DFPT permittivity and Born charges with their ground state (4 atoms, 108 k-points, further k-points of its own for the field's response): 9 s on 4 vCPUs (Intel Xeon 6975P-C).", "phono3py and FourPhonon, phonon Boltzmann transport with three-phonon scattering and randomly sampled four-phonon processes, after a fit of force constants to given forces (4 atoms, 3,249 three-phonon q-points): 2.9 min on 16 vCPUs (AMD EPYC).", "Together these used 3.6 vCPU-hours."]}}